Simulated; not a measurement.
{"formula": "CsAgScTe3", "space_group": "P2_1/m", "property": "relaxed structure and formation energy", "method": {"name": "r²SCAN+rVV10", "program": "dft"}, "notes": ["A learned potential took the relaxation's first steps, and DFT finished it. No distortion of lower symmetry was looked for, except any that an order of spins or orbitals brings, so the crystal may be unstable against one.", "The values with spin–orbit coupling rest on a further run, with no atom moved. All the others leave it out.", "The hull is built from a list of measured and predicted phases of these elements, in the same method. Most of those were relaxed by a learned potential and then loosely by DFT, which in a few left the potential's cell as it was.", "In our tests the cohesive energies of 22 transition metals missed by 0.4 eV per atom on average, and a compound carries its elements' errors in proportion.", "The states at the Fermi level are averaged over about 0.1 eV.", "A label such as Te1 counts that element's sites, in the structure's order.", "The formation energy is relative to bcc Cs, fcc Ag, hcp Sc (ferromagnetic in r²SCAN+rVV10, unlike the real metal; the moments lower that metal by about 40 meV per Sc atom) and trigonal Te.", "Our list of phases has no other structure of this formula, so none was compared."], "values": {"formation_energy_eV_per_atom": -1.001, "energy_above_hull_meV_per_atom": 34, "cohesive_energy_eV_per_atom": 3.61, "band_gap_eV": 0.0, "states_at_fermi_level_per_eV_per_atom": 0.29, "unenhanced_sommerfeld_coefficient_mJ_per_K2_per_mol_of_atoms": 0.68, "density_g_per_cm3": 5.43, "volume_Å3_per_atom": 34.08, "magnetic_order": "none", "formation_energy_with_spin_orbit_eV_per_atom": -1.003, "band_gap_with_spin_orbit_eV": 0.0, "states_at_fermi_level_with_spin_orbit_per_eV_per_atom": 0.31, "dimensions_of_bonding": 3, "is_polar": false, "nearest_neighbours_Å": {"Ag–Te": 2.77, "Sc–Te": 2.91, "Cs–Te": 3.77}, "neighbours": {"Cs": "7 Te at 3.77 to 3.90 Å", "Ag": "4 Te (1 at 2.77, 2 at 2.82 and 1 at 2.85 Å) and 2 Ag at 2.92 Å [AgTe₄ tetrahedron, angles 95 to 118°]", "Sc": "6 Te at 2.91 to 2.94 Å [ScTe₆ octahedron, angles 82 to 101°]", "Te1": "1 Ag at 2.77 Å, 2 Sc at 2.91 Å and 3 Cs (2 at 3.80 and 1 at 3.90 Å)", "Te2": "3 Sc (1 at 2.92 and 2 at 2.94 Å) and 2 Cs at 3.77 Å", "Te3": "3 Ag (2 at 2.82 and 1 at 2.85 Å), 1 Sc at 2.93 Å and 2 Cs at 3.86 Å"}, "shortest_distances_of_other_pairs_Å": {"Ag–Sc": 3.52}, "lowest_mixture_of_other_formulas": [{"formula": "CsSc3Te5", "space_group": "Pnma", "share_of_atoms": 0.5, "formation_energy_eV_per_atom": -1.49, "structure_is_by_analogy": true}, {"formula": "CsAg3Te2", "space_group": "C2/m", "share_of_atoms": 0.333, "formation_energy_eV_per_atom": -0.478, "structure_is_from": "the Materials Project"}, {"formula": "Cs2Te5", "space_group": "Cmcm", "share_of_atoms": 0.097, "formation_energy_eV_per_atom": -0.686, "structure_is_from": "the Materials Project"}, {"formula": "Cs2Te3", "space_group": "Cmc2_1", "share_of_atoms": 0.069, "formation_energy_eV_per_atom": -0.924, "structure_is_from": "the Materials Project"}], "energy_above_that_mixture_meV_per_atom": 34}, "structure": {"cell": {"a": 9.95, "b": 4.164, "c": 10.914, "beta": 115.24}, "sites": [["Cs", "2e", 0.2225, 0.25, 0.2581], ["Ag", "2e", 0.0713, 0.25, 0.6009], ["Sc", "2e", 0.6754, 0.25, 0.1457], ["Te", "2e", 0.1306, 0.25, 0.8733], ["Te", "2e", 0.5311, 0.25, 0.8498], ["Te", "2e", 0.7584, 0.25, 0.4371]], "relaxed_in": "r²SCAN+rVV10", "before_relaxation": {"source": "a calculated one from the Alexandria database", "space_group": "P2_1/m", "cell": {"a": 10.103, "b": 4.221, "c": 11.129, "beta": 116.04}, "sites": [["Cs", "2e", 0.2195, 0.25, 0.2557], ["Ag", "2e", 0.0737, 0.25, 0.6021], ["Sc", "2e", 0.6735, 0.25, 0.1473], ["Te", "2e", 0.1366, 0.25, 0.873], ["Te", "2e", 0.5327, 0.25, 0.8527], ["Te", "2e", 0.7597, 0.25, 0.4367]]}}, "notes_on_the_results": {"notes": ["Through its 4 Te, Ag shares edges with 2 Ag and 2 Sc, and corners with 2 Ag (Ag–Te–Ag 95°) and 1 Sc. Through its 6 Te, Sc shares edges with 2 Ag and 4 Sc, and a corner with 1 Ag. That count leaves out Cs.", "No lower state came from starting with parallel spins.", "Its electrons could fill whole bands, but these overlap the next by at least 1.31 eV."], "on_the_method": {"known_error": "On compounds with a large volume per atom in our tests, it missed measured formation enthalpies by 0.06 eV per atom and volumes by 1.7% on average. Its competing phases and elements may have used any of our builds. Put on one zero, their energies agreed within 0.13 meV per atom in nine of ten, but about one magnetic run in fifty ended in another state."}}, "run_times": {"relaxation_and_ground_state": ["The learned potential PET-MAD, first guess at the structure, which DFT may not use (12 atoms): 8 s on 4 vCPUs (AMD EPYC).", "r²SCAN+rVV10 single point (12 atoms, 24 k-points, spin-polarised): 33 s on 4 vCPUs (Intel Xeon).", "r²SCAN+rVV10 single point, 4 runs (12 atoms): from 6 s (80 k-points, light settings) to 29 s (240 k-points) on 16 vCPUs, summing to 71 s.", "r²SCAN+rVV10 relaxation (12 atoms, 100 k-points, 8 steps): 60 s on 16 vCPUs (Intel Xeon).", "r²SCAN+rVV10 single point with band energies (12 atoms, 120 k-points, bands at 168 k-points): 39 s on 16 vCPUs (Intel Xeon).", "r²SCAN+rVV10 single point with density of states (12 atoms, 63 k-points, 504-point k-mesh for the density of states): 19 s on 16 vCPUs (Intel Xeon).", "r²SCAN+rVV10+SOC single point with density of states (12 atoms, 63 k-points, 504-point k-mesh for the density of states): 2.5 min on 16 vCPUs (Intel Xeon).", "Together these used 93 vCPU-minutes."]}}